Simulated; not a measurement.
{"formula": "ZrPd", "space_group": "Pmma", "property": "electric field gradients and quadrupole couplings", "method": {"name": "r²SCAN", "program": "our DFT code", "known_error": "In our tests on 74 crystals, 83 quadrupole couplings of various elements lay typically 10% from the measured ones, and within 25% four times in five, though small ones can be far off."}, "notes": ["The gradients are for atoms at rest. Vzz is the tensor's principal value of largest size. A coupling is the size of eQVzz/h, for the isotope's tabulated quadrupole moment Q (Stone, IAEA, INDC(NDS)-0833, 2021).", "The gradient at Pd is what is left of large parts that cancel. In our repeats of gradients over 0.3 × 10²¹ V/m² that passed our other checks, our DFT code's and VASP's sizes differed by over a quarter at 3 of 36 sites of Pd and 12 of 55 of Pt."], "caution": "Some of these results are doubtful; see the notes after them.", "structure": {"cell": {"a": 4.755, "b": 2.986, "c": 5.159}, "sites": [["Zr", "2e", 0.25, 0, 0.2151], ["Pd", "2f", 0.25, 0.5, 0.6873]], "relaxed_in": "r²SCAN", "starting_structure": "a calculated one from the Open Quantum Materials Database"}, "values": {"sites": {"Zr": {"Vzz_1e21_V_per_m2": 3.28, "asymmetry": 0.35, "isotope": "91Zr", "quadrupole_coupling_size_MHz": 13.9, "highest_NQR_line_MHz": 4.09}, "Pd": {"Vzz_1e21_V_per_m2": 3.01, "asymmetry": 0.7, "Vzz_axis": "along a", "isotope": "105Pd", "quadrupole_coupling_size_MHz": 48.1, "highest_NQR_line_MHz": 13.4}}}, "ground_state": {"method": "r²SCAN", "program": "our DFT code", "energy_above_hull_meV_per_atom": 61, "magnetic_order": "none"}, "notes_on_the_results": {"notes": ["By Löwdin's projections, Pd's d orbitals hold 9.20 electrons, and dxy + dx²−y² − (dxz + dyz)/2 − dz² is +0.04, with z along the axis of Vzz. These counts move charge from anions to cations, so they compare only between sites with like neighbours, and to about 0.03 electron. A positive imbalance makes Vzz more positive, but uneven p orbitals, which aren't counted, often outweigh it.", "At Zr, a coarser mesh of k-points may change the gradient by up to a quarter, or by 0.04 × 10²¹ V/m² where it is small.", "The remaining notes are on the crystal's structure and ground state.", "The crystal lies 61 meV per atom above another structure of this formula, one from the Materials Project in space group Cmcm."]}, "run_times": {"this_property": ["Our DFT code, r²SCAN single point with electric field gradients, 2 runs (4 atoms): 13 s (13,600 k-points) and 17 s (5,016 k-points) on 16 vCPUs.", "Our DFT code, r²SCAN single point (4 atoms, 2,904 k-points): 34 s on 4 vCPUs (Intel Xeon).", "Together these used 10 vCPU-minutes."]}}